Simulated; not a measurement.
{"formula": "La2MgZr", "space_group": "P4/mmm", "property": "electric field gradients and quadrupole couplings", "method": {"name": "r²SCAN", "program": "dft", "known_error": "In our tests on 74 crystals, 83 quadrupole couplings of various elements lay typically 10% from the measured ones, and within 25% four times in five, though small ones can be far off."}, "notes": ["The gradients are for atoms at rest. Vzz is the tensor's principal value of largest size. A coupling is the size of eQVzz/h, for the isotope's tabulated quadrupole moment Q (Stone, IAEA, INDC(NDS)-0833, 2021)."], "caution": "Some of these results are doubtful; see the notes after them.", "values": {"sites": {"La": {"Vzz_1e21_V_per_m2": -12.7, "asymmetry": 0.0, "Vzz_axis": "along c", "isotope": "139La", "quadrupole_coupling_size_MHz": 63.5, "highest_NQR_line_MHz": 13.6}, "Mg": {"Vzz_1e21_V_per_m2": -0.18, "asymmetry": 0.0, "isotope": "25Mg", "quadrupole_coupling_size_MHz": 0.848, "highest_NQR_line_MHz": 0.255}, "Zr": {"Vzz_1e21_V_per_m2": 4.38, "asymmetry": 0.0, "isotope": "91Zr", "quadrupole_coupling_size_MHz": 18.6, "highest_NQR_line_MHz": 5.59}}}, "structure": {"cell": {"a": 3.445, "c": 10.1}, "sites": [["La", "2g", 0, 0, 0.2563], ["Mg", "1c", 0.5, 0.5, 0], ["Zr", "1d", 0.5, 0.5, 0.5]], "relaxed_in": "r²SCAN", "starting_structure": "a calculated one from the Alexandria database"}, "ground_state": {"method": "r²SCAN", "program": "dft", "energy_above_hull_meV_per_atom": 130, "magnetic_order": "none"}, "notes_on_the_results": {"notes": ["At Mg and Zr, a coarser mesh of k-points may change the gradient by up to a quarter, or by 0.04 × 10²¹ V/m² where it is small."]}, "run_times": {"this_property": ["r²SCAN single point with electric field gradients (4 atoms, 8,192 k-points): 23 s on 16 vCPUs (Intel Xeon).", "r²SCAN single point with electric field gradients (4 atoms, 3,380 k-points): 37 s on 4 vCPUs (Intel Xeon).", "Together these used 8.6 vCPU-minutes."]}}